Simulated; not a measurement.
{"formula": "PrBr3", "space_group": "P6_3/m", "property": "lattice thermal conductivity", "of": {"temperature_K": 600}, "method": {"name": "the phonons' Boltzmann equation with three-phonon, four-phonon and isotope scattering, and wave-like tunnelling between branches, on forces from r²SCAN+rVV10", "program": "Our DFT code, phono3py 4.13 and FourPhonon 1.3, with our own scripts for the force constants", "known_error": "In our test of r²SCAN near 300 K on 7 crystals with such strongly damped phonons, it was typically a factor of 1.4 from the measured value, and mostly too low."}, "notes": ["The conductivity is a mean over directions, for the perfect lattice as it is at 0 K, whether or not that survives to this temperature.", "The force constants were fitted to the forces in 108 randomly displaced supercells, with Born charges found by perturbation theory in our DFT code with r²SCAN.", "The strongest bonds set the cubic forces' share, which says little of a loosely held atom.", "The carriers' medians are weighted by the heat that each mode carries, and that of the free path needn't be the product of the other two. These medians follow whichever modes still carry the heat, so more scattering can raise them.", "Branches are counted from the lowest at each wavevector.", "The phonons' mesh has 1,377 wavevectors, and a listed mode's share of the heat is that of all its equivalent wavevectors together. The modes nearest Γ also stand for the longer waves that the mesh misses, so their shares, and those of the lowest frequencies, depend on the mesh.", "Tunnelling between branches is in the conductivity, and is left out of the shares of the heat and of the medians.", "The 4f levels of Pr, which scatter phonons and hold heat in a real crystal, are left out.", "Wavevectors q are in the reciprocal axes of the conventional cell.", "Our tests of these vibrations against measurement had no crystal with a partly filled 4f shell in the core.", "The remaining notes are on the crystal's structure and ground state.", "Pr is calculated as trivalent, with its 4f electrons held in the core, so their moment and levels are left out. Its PAW file is pslibrary's, regenerated with an added f projector that was set by agreement with VASP.", "The gap in r²SCAN+rVV10 is usually too narrow, but the 4f levels that are left out, above all Pr's and Tb's, can really lie inside a wide gap, and make the real one narrower still."], "caution": "Some of these results are doubtful; see the notes after them.", "structure": {"cell": {"a": 7.938, "c": 4.435}, "sites": [["Pr", "2c", "1/3", "2/3", 0.25], ["Br", "6h", 0.3842, 0.0859, 0.25]], "relaxed_in": "r²SCAN+rVV10", "starting_structure": "a measured one from the Crystallography Open Database"}, "values": {"conductivity_W_per_m_K": 1.0, "conductivity_by_axis_W_per_m_K": {"a": 0.77, "b": 0.77, "c": 1.5}, "isotopically_pure_conductivity_W_per_m_K": 1.0, "conductivity_in_100_nm_grains_W_per_m_K": 0.92, "conductivity_by_axis_within_one_100_nm_grain_W_per_m_K": {"a": 0.69, "b": 0.69, "c": 1.4}, "frequency_below_which_heat_is_carried_in_100_nm_grains_cm-1": {"50%": 49, "90%": 124}, "percent_of_heat_by_the_lowest_three_branches_in_100_nm_grains": 65, "lattice_thermal_diffusivity_mm2_per_s": 0.75, "isochoric_heat_capacity_MJ_per_m3_K": 1.36, "heat_carriers": {"median_free_path_nm": 5.1, "median_speed_km_per_s": 1.7, "median_lifetime_ps": 2.6, "percent_of_heat_capacity_that_carries_half_the_heat": 2.7}, "frequency_below_which_heat_is_carried_cm-1": {"50%": 43, "90%": 122}, "percent_of_heat_by_frequency_cm-1": {"0 to 20": 19, "20 to 40": 27, "40 to 60": 18, "60 to 80": 10, "80 to 100": 6, "100 to 120": 9, "120 to 140": 7, "over 140": 4}, "percent_of_heat_by_branch": {"1": 22, "2": 22, "3": 25, "4": 2, "5": 4, "6": 2, "7 to 24": 23}, "modes_that_carry_the_most_heat": [{"branch": 3, "at": "q = (1/9, 0, 0)", "equivalent_wavevectors": 6, "frequency_cm-1": 17, "speed_km_per_s": 3.0, "lifetime_ps": 21, "percent_of_heat": 3.5}, {"branch": 3, "at": "q = (1/9, 0, 1/17)", "equivalent_wavevectors": 12, "frequency_cm-1": 26, "speed_km_per_s": 3.6, "lifetime_ps": 8.7, "percent_of_heat": 3.4}, {"branch": 3, "at": "q = (0, 0, 1/17)", "equivalent_wavevectors": 2, "frequency_cm-1": 15, "speed_km_per_s": 3.4, "lifetime_ps": 38, "percent_of_heat": 2.3}, {"branch": 2, "at": "q = (1/9, 0, 1/17)", "equivalent_wavevectors": 12, "frequency_cm-1": 14, "speed_km_per_s": 2.0, "lifetime_ps": 18, "percent_of_heat": 2.2}, {"branch": 2, "at": "q = (1/9, 0, 0)", "equivalent_wavevectors": 6, "frequency_cm-1": 13, "speed_km_per_s": 2.3, "lifetime_ps": 22, "percent_of_heat": 2.1}, {"branch": 1, "at": "q = (1/9, 0, 0)", "equivalent_wavevectors": 6, "frequency_cm-1": 9, "speed_km_per_s": 1.6, "lifetime_ps": 39, "percent_of_heat": 1.9}, {"branch": 1, "at": "q = (1/9, 0, 1/17)", "equivalent_wavevectors": 12, "frequency_cm-1": 10, "speed_km_per_s": 1.6, "lifetime_ps": 22, "percent_of_heat": 1.6}, {"branch": 3, "at": "q = (1/9, 0, 2/17)", "equivalent_wavevectors": 12, "frequency_cm-1": 38, "speed_km_per_s": 3.5, "lifetime_ps": 4.9, "percent_of_heat": 1.4}], "heat_capacity_weighted_anharmonic_linewidth_percent_of_frequency": 4.7, "cubic_forces_at_classical_thermal_displacements_percent_of_harmonic": 25, "four_phonon_percent_of_heat_carrying_phonons_scattering": 11, "tunnelling_percent_of_conductivity": 23}, "ground_state": {"method": "r²SCAN+rVV10", "program": "our DFT code", "energy_above_hull_meV_per_atom": 0, "magnetic_order_without_4f_moments": "none"}, "notes_on_the_results": {"notes": ["The conductivity would be 11% higher without four-phonon scattering, and unchanged in the relaxation-time approximation.", "Our own correction for the longest sound waves, which phono3py's mesh samples poorly, gives 6% of the conductivity.", "The grains' walls are taken to scatter every phonon. The conductivity in grains includes 0.23 W/(m K) of tunnelling, which was calculated again with the walls' scattering added to the modes' widths. The values by axis within one grain include tunnelling.", "Tunnelling isn't calculated again for the mean values without four-phonon scattering and with one isotope of each element, but is held at 0.23 W/(m K).", "By the fitted force constants, the lowest optical mode at Γ is 78 cm⁻¹, moving the atoms mostly perpendicular to c, with 62% of its kinetic energy on Br and 38% on Pr; and the lowest mode of the waves that double the cell, at M, is 27 cm⁻¹, moving the atoms mostly perpendicular to c, with 61% of its kinetic energy on Br and 39% on Pr. Under 40 cm⁻¹ the fit can be off by tens of cm⁻¹, and can hide a weak instability. A mode can be low because its atoms are heavy, so these shares needn't show which atom is held most loosely.", "At 600 K its phonons are strongly damped. Heat then also shifts their frequencies, which is left out, and can change the value by a third or more.", "A separate calculation of its harmonic spectrum, by frozen waves, found no imaginary mode at its own wavevectors.", "The remaining notes are on the crystal's structure and ground state.", "Only estimates put some other structures of this formula higher, so one may still be lower. They rest partly on a stored DFT result in VASP's r²SCAN, shifted by a fit to the scale of our DFT code's r²SCAN+rVV10, and partly on a structure that a learned potential relaxed, and DFT didn't."]}, "run_times": {"this_property": ["Drawing of randomly displaced supercells: 2 s on 4 vCPUs (AMD EPYC).", "Our DFT code, r²SCAN+rVV10 single point, 82 runs: from 6 s (24 atoms, 4 k-points) to 20 s (40 atoms, 3 k-points) on 4 vCPUs (AMD EPYC), summing to 18 min.", "Our DFT code, r²SCAN+rVV10 single point, 30 runs: from 5 s (40 atoms, 4 k-points) to 14 s (40 atoms, 2×2×2 k-mesh) on 16 vCPUs (AMD EPYC), summing to 4.5 min.", "Our DFT code, r²SCAN DFPT permittivity and Born charges with their ground state (8 atoms, 45 k-points, 96-point k-mesh for the field's response in a reduced basis, 288-point k-mesh for the sum of the electric susceptibility): 64 s on 4 vCPUs (AMD EPYC).", "phono3py and FourPhonon, phonon Boltzmann transport with three-phonon scattering and randomly sampled four-phonon processes, after a fit of force constants to given forces (8 atoms, 1,377 three-phonon q-points): 5.2 min on 16 vCPUs (AMD EPYC).", "Together these used 3.8 vCPU-hours."]}}